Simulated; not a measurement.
{"formula": "BaLaZnNbO6", "space_group": "P1", "property": "effective masses", "method": {"name": "r²SCAN without spin–orbit coupling or phonons, as the bare bands' conductivity masses, averaged over each edge's carriers at 300 K", "program": "The DFT code and BoltzTraP2 26.3.1", "known_error": "In our tests against HSE06 with spin–orbit coupling, r²SCAN's mean masses were 8% off for the electrons of 12 semiconductors and 13% off for the holes of nine, which were mostly too light."}, "notes": ["A carrier's mass is the harmonic mean over directions.", "The distance to the next band is the least at one k-point, among the states within 0.1 eV of the edge.", "Coordinates of k are in the reciprocal axes of the conventional cell.", "The remaining notes are on the crystal's structure and ground state.", "In a wide-gap oxide of Ti, V, Nb, Ta, Mo or W, the gap in r²SCAN is typically 0 to 15% below the measured edge of absorption, by our tests."], "structure": {"cell": {"a": 5.718, "b": 5.698, "c": 5.699, "alpha": 90.37, "beta": 119.58, "gamma": 119.59}, "sites": [["Ba", "1a", 0, 0, 0], ["La", "1a", 0.0017, 0.5115, 0.4882], ["Zn", "1a", 0.501, 0.252, 0.7488], ["Nb", "1a", 0.5011, 0.7489, 0.2511], ["O", "1a", 0.0156, 0.5226, 0.0445], ["O", "1a", 0.464, 0.537, 0.5268], ["O", "1a", 0.4663, 0.9262, 0.951], ["O", "1a", 0.5001, 0.4632, 0.0548], ["O", "1a", 0.5777, 0.079, 0.4828], ["O", "1a", 0.9879, 0.955, 0.4862]], "relaxed_in": "r²SCAN", "starting_structure": "a calculated one from the Alexandria database"}, "values": {"electron_mass_mₑ": 2.8, "electron_masses_by_direction_mₑ": {"at 3° from [101]": 1.3, "at 8° from [10−1]": 5.1, "at 7° from the normal to the ac plane": 9.2}, "electron_density_of_states_mass_mₑ": 6.7, "effective_density_of_conduction_states_at_300_K_per_cm3": 4.4e+20, "conduction_bottom_at": "near k = (−0.49, 0.35, 0.5)", "distance_to_the_next_conduction_band_eV": 0.11, "hole_mass_mₑ": 1.1, "hole_masses_by_direction_mₑ": {"at 16° from the normal to the bc plane": 0.64, "at 16° from [01−1]": 0.99, "at 3° from [011]": 11}, "hole_density_of_states_mass_mₑ": 2.6, "effective_density_of_valence_states_at_300_K_per_cm3": 1.1e+20, "valence_top_at": "zone-boundary point k = (0.5, 0, −0.5)", "distance_to_the_next_valence_band_eV": 0.09}, "ground_state": {"method": "r²SCAN", "program": "dft", "energy_above_hull_meV_per_atom": 42, "magnetic_order": "none"}, "run_times": {"this_property": ["r²SCAN single point with band energies, 5 runs (10 atoms, 4×4×4 k-mesh): from 10 s (bands at 197 k-points) to 16 s (bands at 320 k-points) on 16 vCPUs (AMD EPYC), summing to 62 s.", "r²SCAN single point with band energies (10 atoms, 4×4×4 k-mesh, bands at 1 k-point): 11 s on 4 vCPUs (AMD EPYC).", "BoltzTraP2, band interpolation and Boltzmann transport (10 atoms, 5 bands, 716 irreducible k-points): 24 s on 4 vCPUs (AMD EPYC).", "Together these used 19 vCPU-minutes."]}}